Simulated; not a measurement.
{"material": "amorphous Ga₃₈Bi₃₆Te₂₆ oxide", "nominal_atomic_percent": {"Bi": 13.69, "Ga": 14.45, "O": 61.98, "Te": 9.89}, "how_its_cells_were_made": "The learned potential PET-MAD-S 1.6 cooled 6 melts of about 100 atoms (starting temperature 3400 to 4200 K) at 74 to 93 K/ps, with its pressure corrected to DFT's, to 45% of their starting temperature, and then to 300 K in a few ps. VASP, in r²SCAN+rVV10 without spin, then relaxed each glass's atoms and volume at 0 K. Springs kept the hot anions from pairing. So fast a quench leaves more disorder than a real glass has, and the composition may really crystallise or unmix.", "cell": "Number 5 of 6. One cell's values scatter about the glass's.", "atoms_in_the_cell": {"Bi": 13, "Ga": 15, "O": 62, "Te": 10}, "structure": {"method": "A learned potential's quench, last relaxed in r²SCAN+rVV10 by our DFT code.", "cubic_cell_side_angstrom": 11.605, "positions_angstrom": {"Bi": [[9.67, 6.52, 8.18], [6.29, 1.93, 11.37], [5.78, 10.26, 4.84], [11.35, 0.16, 6.87], [9.52, 4.91, 4.65], [0.34, 7.36, 10.62], [1.46, 6.09, 6.89], [5.29, 4.75, 7.08], [2.4, 3.77, 9.83], [1.33, 10.99, 10.92], [0.78, 9.05, 2.69], [3.54, 0.17, 2.27], [3.9, 7.34, 9.09]], "Ga": [[9.19, 9.67, 9.87], [3.73, 8.79, 1.3], [2.39, 9.28, 6.18], [9.54, 10.65, 4.07], [6.61, 7.87, 6.69], [1.55, 3.36, 5.61], [0.65, 0.81, 3.77], [7.43, 0.41, 8.97], [8.92, 1.96, 2.43], [4.52, 2.99, 4.34], [6.76, 3.88, 2.35], [3.0, 0.48, 5.72], [8.18, 3.4, 8.1], [11.02, 8.44, 5.53], [8.46, 9.8, 6.93]], "O": [[8.21, 10.27, 5.2], [0.46, 4.25, 4.32], [0.45, 3.17, 10.56], [4.48, 9.89, 2.66], [1.07, 2.11, 2.58], [5.43, 6.91, 7.67], [10.22, 5.41, 10.63], [10.04, 8.09, 9.68], [1.2, 8.5, 5.03], [5.03, 3.51, 2.69], [6.55, 5.13, 0.81], [7.95, 0.99, 10.6], [2.52, 10.19, 0.91], [10.48, 10.75, 10.7], [11.39, 10.88, 1.83], [1.38, 1.5, 5.44], [7.71, 5.14, 3.34], [7.64, 2.67, 1.25], [3.91, 1.02, 7.29], [10.41, 6.22, 3.08], [2.97, 0.36, 9.81], [2.19, 4.72, 2.36], [7.37, 4.96, 7.65], [0.31, 6.6, 8.59], [10.6, 6.8, 6.18], [10.67, 8.19, 1.15], [5.63, 0.21, 9.37], [9.89, 3.3, 8.77], [3.01, 5.59, 8.36], [2.22, 5.62, 11.02], [7.34, 3.69, 10.07], [8.78, 3.04, 6.12], [7.66, 6.9, 5.31], [10.07, 1.38, 0.95], [5.37, 5.46, 5.04], [7.52, 9.56, 10.7], [0.92, 4.02, 7.17], [1.86, 11.07, 3.52], [3.33, 3.44, 0.14], [2.73, 7.32, 1.46], [8.79, 0.08, 2.78], [10.78, 0.28, 4.76], [5.52, 8.19, 5.02], [7.31, 1.79, 7.77], [5.07, 5.4, 10.06], [5.82, 11.51, 0.68], [4.04, 1.14, 4.28], [1.47, 9.14, 10.05], [2.75, 8.08, 7.44], [10.53, 9.13, 3.88], [7.58, 2.41, 3.73], [10.47, 9.79, 6.71], [8.24, 8.11, 7.64], [10.06, 3.25, 3.14], [3.77, 10.35, 5.62], [8.13, 8.04, 2.55], [8.73, 10.83, 8.45], [3.3, 3.74, 5.45], [5.9, 2.86, 5.68], [1.62, 10.9, 6.8], [6.41, 9.8, 6.91], [5.18, 8.75, 0.13]], "Te": [[4.09, 11.21, 8.51], [6.85, 5.46, 10.6], [7.45, 1.81, 5.55], [9.34, 6.94, 1.68], [3.38, 5.23, 0.98], [6.36, 6.65, 3.95], [9.74, 11.15, 0.9], [10.21, 3.54, 10.63], [0.36, 3.87, 2.46], [6.63, 9.81, 0.76]]}}, "density": {"method": "The volume that VASP's r²SCAN+rVV10 gave after the learned potential's quench.", "known_error": "It was 4% from the measured density (root mean square) in 45 oxide glasses and dense films.", "g_per_cm3": 6.41}, "thermal_conductivity": {"method": "Calculated by the harmonic theory of Allen and Feldman, in r²SCAN+rVV10 without spin, by our plane-wave PAW DFT code. That relaxed the cell's atoms again at its volume, to 0.003 eV/Å, and found its force constants by perturbation theory, at 500 eV and Γ. They were interpolated to 4×4×4 wavevectors, with the long-ranged forces of the Born charges. A mode's diffusivity sums its couplings to the others by the heat flux, and we gave that sum's delta function a Gaussian's standard deviation of 0.89 meV, which is four spacings of the lower half of the modes. The modes have Bose–Einstein statistics, and the structure is frozen at every temperature. Anharmonicity, the long free paths of sound waves, any electrons' heat and a film's interfaces are left out.", "known_error": "It usually reads low, and it failed its check on films. For about 55 bulk oxide glasses at room temperature, it gave a median 0.8 of the measured value, and 0.65 to 1.1 for eight in ten. About a quarter of those were measured as diffusivities, which we multiplied by our own heat capacities. For 19 oxide and nitride films the median was 0.8 too, but that range was 0.5 to 1.6, and it predicted the changes between one laboratory's films no better than assuming none. In–Zn and In–Ga–Zn oxides read 0.45 to 0.75, and no oxide of Hf or Zr could be checked. Other temperatures are nearly unchecked, and the cold values can be much lower still, as Si₃N₄'s was at 100 K.", "at_300_k_w_per_m_k": 0.464, "along_x_y_and_z_at_300_k_w_per_m_k": [0.468, 0.434, 0.49], "by_temperature_w_per_m_k": {"100 K": 0.273, "150 K": 0.347, "200 K": 0.399, "250 K": 0.437, "300 K": 0.464, "400 K": 0.499, "500 K": 0.518, "600 K": 0.53}}, "dielectric_response": {"method": "Perturbation theory in r²SCAN+rVV10 by our DFT code, on a shifted 2×2×2 mesh, with the ions' part from the harmonic modes at Γ. One soft mode can dominate that part in a cell.", "known_error": "These weren't themselves checked against measurements. In 356 oxide cells both constants were a median 2% above those of a method in VASP, whose static constant erred by about 25% against measured oxides. That one was 1.6 to 1.8 times too high for five of nine films with much La or Zr, and only 0.4 to 0.6 of the four highest measured constants, those of Nb₂O₅, SrTa₂O₆, LaLuO₃ and a bismuth borate.", "electronic_dielectric_constant": 4.22, "static_dielectric_constant": 16.4, "mean_born_charges_e": {"Bi": 3.93, "Ga": 3.04, "O": -2.16, "Te": 3.69}}, "run_times": ["r²SCAN+rVV10 relaxation, perturbation theory with a field and Allen–Feldman sums in our DFT code (100 atoms): 716 s on 16 vCPUs (AMD EPYC)."]}